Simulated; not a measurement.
{"material": "amorphous Al₂Ti₂O₇ on SiGe₃", "family": "amorphous insulators on silicon, germanium and other cubic channels", "design": {"channel": "SiGe3", "host": "Al", "guest": "Ti", "share": 0.5, "nitrogen": 0}, "what": "one periodic stack of amorphous Al₂Ti₂O₇ and SiGe₃(001), with two interfaces", "formula": "Al24Ti24Ge64O100Si24", "method": "A stack is periodic, with two abrupt interfaces on SiGe₃(001), and has no native oxide, interlayer, hydrogen or fixed charge. The insulator has just enough extra anions to take the electrons of the faces' cut bonds. The channel is an unstrained, ordered cell of eight atoms, and not a random alloy. The insulator was melted and quenched between the faces by the learned potential PET-MAD, with every mass set to 25 u, under restraints that keep the channel whole, its back bonds free of anions, the anions apart and the film unpolarised. Then r²SCAN relaxed it for up to about eight steps at one k-point, with the channel's inner planes held, and lined up the two sides by the potentials at their atoms. The insulator's edges are medians over 6 cells of the glass alone, which PET-MAD quenched and r²SCAN relaxed. They are from PBE0 with 1/ε∞ of exact exchange, in one snapshot of PET-MAD's zero-point and 300 K vibrations. The channel's edges are HSE06's at r²SCAN's lattice, with the valence edge raised as spin–orbit coupling raises r²SCAN's. The code is our DFT code, but for the channel's lattice and spin–orbit shift and the glass's ε∞, which are VASP's.", "check_against_measurements": {"summary": "This method failed its check, against internal photoemission from one group on 12 channels and photoemission from seven groups on silicon. Between channels, a change in the insulator's conduction edge over the channel's valence edge was 0.68 eV off (root mean square), where 0.5 was allowed and predicting no change gives 0.70. A change of insulator was 0.69 eV off for electrons, against 0.64, and 0.87 for holes, against 0.92. Without silica, both were about twice as far off as predicting no change. Against internal photoemission, the conduction edges of insulators other than silica lay 0.5 eV too low on silicon, on average, and 0.5 eV too high on germanium. Barriers for holes were 0.7 eV too high on average, and Al₂O₃'s and HfO₂'s on silicon 0.9 to 2.3 eV too high. Nine of the alloy channels weren't compared, SiGe among them. The channel's gap, which the barrier for electrons subtracts, is unchecked, as are the density, the permittivity and the bonds.", "properties": {}}, "caveats": ["The potential feels no long-range field, and it sets where the ions near the interface end up, and so the interface's dipole. Melting eight pairs again in r²SCAN moved their mean barriers by up to 0.7 eV, and the standard errors leave that out.", "A stack has a gap if r²SCAN gives it over 0.3 eV at its one k-point. The others are averaged in, and the mean is unsound if they are the majority.", "By our own rule, a cell is partly crystallised if its cations' strongest Bragg peak is over half a perfect crystal's. Glassy ones have 0.15 to 0.4 of it, and some lie between.", "The hybrid's gaps of these glasses can miss those of real films by about 2 eV either way. Silica's is 9.9 eV against a measured 8.9 (Afanas'ev and Stesmans, 2000)."], "this_stack": {"electron_barrier_ev": 0.733, "hole_barrier_ev": 4.02, "r2scan_gap_at_one_k_point_ev": 0.332}, "mean_of_all_stacks": {"electron_barrier_ev": 1.042, "hole_barrier_ev": 3.712, "percent_with_a_gap": 100.0}, "partly_crystallised": false, "strongest_bragg_peak_of_the_cations": 0.185, "mean_atom_of_the_channel_faces": {"bonds_to_insulator_anions": 2.062, "bonds_to_insulator_cations": 0.188, "bonds_along_the_face": 0.0, "share_with_under_four_bonds": 0.0}, "largest_force_left_ev_angstrom": 0.166, "quench_ps": 14.4, "structure_from_learned_potential": {"lattice_angstrom": [[11.229, 0.0, 0.0], [0.0, 11.229, 0.0], [0.0, 0.0, 30.885]], "sites_fractional": [["Ge", 0.0109, 0.0064, 0.4528], ["Ge", 0.2406, 0.2337, 0.457], ["Ge", 0.0131, 0.5268, 0.4554], ["Ge", 0.2361, 0.7313, 0.4546], ["Ge", 0.5263, 0.0286, 0.447], ["Ge", 0.7359, 0.2376, 0.4538], ["Ge", 0.5333, 0.5429, 0.4521], ["Ge", 0.7461, 0.7533, 0.4413], ["Ge", 0.3729, 0.1302, 0.4066], ["Ge", 0.3747, 0.6243, 0.4078], ["Ge", 0.8726, 0.1248, 0.4084], ["Ge", 0.8802, 0.6231, 0.404], ["Si", 0.1273, 0.3792, 0.4135], ["Si", 0.1331, 0.8761, 0.4089], ["Si", 0.6319, 0.3855, 0.4101], ["Si", 0.627, 0.8867, 0.4016], ["Si", 0.2513, 0.0003, 0.3639], ["Si", 0.2489, 0.4965, 0.3654], ["Si", 0.7546, 0.0039, 0.3613], ["Si", 0.7518, 0.4988, 0.3629], ["Ge", 0.0041, 0.2551, 0.3662], ["Ge", 0.0059, 0.756, 0.3633], ["Ge", 0.5037, 0.2597, 0.3649], ["Ge", 0.4983, 0.7538, 0.3629], ["Ge", 0.1264, 0.1236, 0.3181], ["Ge", 0.3736, 0.3764, 0.3181], ["Ge", 0.1264, 0.6236, 0.3181], ["Ge", 0.3736, 0.8764, 0.3181], ["Ge", 0.6264, 0.1236, 0.3181], ["Ge", 0.8736, 0.3764, 0.3181], ["Ge", 0.6264, 0.6236, 0.3181], ["Ge", 0.8736, 0.8764, 0.3181], ["Ge", 0.0014, 0.9986, 0.2717], ["Ge", 0.2486, 0.2514, 0.2717], ["Ge", 0.0014, 0.4986, 0.2717], ["Ge", 0.2486, 0.7514, 0.2717], ["Ge", 0.5014, 0.9986, 0.2717], ["Ge", 0.7486, 0.2514, 0.2717], ["Ge", 0.5014, 0.4986, 0.2717], ["Ge", 0.7486, 0.7514, 0.2717], ["Ge", 0.3736, 0.1236, 0.2262], ["Ge", 0.3736, 0.6236, 0.2262], ["Ge", 0.8736, 0.1236, 0.2262], ["Ge", 0.8736, 0.6236, 0.2262], ["Si", 0.1264, 0.3764, 0.2262], ["Si", 0.1264, 0.8764, 0.2262], ["Si", 0.6264, 0.3764, 0.2262], ["Si", 0.6264, 0.8764, 0.2262], ["Si", 0.2486, 0.9986, 0.1818], ["Si", 0.2486, 0.4986, 0.1818], ["Si", 0.7486, 0.9986, 0.1818], ["Si", 0.7486, 0.4986, 0.1818], ["Ge", 0.0014, 0.2514, 0.1818], ["Ge", 0.0014, 0.7514, 0.1818], ["Ge", 0.5014, 0.2514, 0.1818], ["Ge", 0.5014, 0.7514, 0.1818], ["Ge", 0.1264, 0.1236, 0.1363], ["Ge", 0.3736, 0.3764, 0.1363], ["Ge", 0.1264, 0.6236, 0.1363], ["Ge", 0.3736, 0.8764, 0.1363], ["Ge", 0.6264, 0.1236, 0.1363], ["Ge", 0.8736, 0.3764, 0.1363], ["Ge", 0.6264, 0.6236, 0.1363], ["Ge", 0.8736, 0.8764, 0.1363], ["Ge", 0.0059, 0.9967, 0.0899], ["Ge", 0.2517, 0.2464, 0.0865], ["Ge", 0.0041, 0.5001, 0.0886], ["Ge", 0.2519, 0.7462, 0.0884], ["Ge", 0.5001, 0.0047, 0.0858], ["Ge", 0.748, 0.2473, 0.0886], ["Ge", 0.5004, 0.5003, 0.0889], ["Ge", 0.7444, 0.7526, 0.0883], ["Ge", 0.3626, 0.1134, 0.034], ["Ge", 0.3756, 0.6173, 0.04], ["Ge", 0.8766, 0.1178, 0.0442], ["Ge", 0.865, 0.6173, 0.0435], ["Si", 0.1364, 0.3838, 0.0424], ["Si", 0.1422, 0.8857, 0.0451], ["Si", 0.6176, 0.37, 0.0445], ["Si", 0.6315, 0.8833, 0.0404], ["Si", 0.2721, 0.9661, 0.9765], ["Si", 0.2748, 0.477, 0.9911], ["Si", 0.7817, 0.9801, 0.9947], ["Si", 0.7595, 0.4665, 0.0018], ["Ge", 0.989, 0.2693, 0.0037], ["Ge", 0.99, 0.7682, 0.008], ["Ge", 0.4842, 0.2689, 0.9908], ["Ge", 0.4846, 0.7699, 0.9973], ["O", 0.8032, 0.5016, 0.8639], ["O", 0.3914, 0.7951, 0.6477], ["Al", 0.1332, 0.0839, 0.701], ["O", 0.1427, 0.9554, 0.9548], ["Al", 0.4626, 0.4018, 0.6719], ["O", 0.5777, 0.3145, 0.6505], ["O", 0.7212, 0.4977, 0.5419], ["O", 0.8637, 0.9855, 0.8244], ["O", 0.7572, 0.8564, 0.7104], ["O", 0.7783, 0.626, 0.6213], ["O", 0.0844, 0.6324, 0.868], ["O", 0.1564, 0.1196, 0.6436], ["Al", 0.4759, 0.6633, 0.6361], ["O", 0.743, 0.851, 0.887], ["O", 0.3302, 0.3271, 0.6604], ["O", 0.7864, 0.0621, 0.6601], ["O", 0.5477, 0.4798, 0.8314], ["O", 0.9052, 0.4495, 0.5837], ["Ti", 0.3624, 0.9044, 0.5329], ["O", 0.1894, 0.7303, 0.7913], ["Ti", 0.01, 0.2759, 0.8162], ["O", 0.9837, 0.5149, 0.7777], ["O", 0.6059, 0.6537, 0.7727], ["O", 0.2602, 0.1714, 0.7124], ["O", 0.3682, 0.2976, 0.7834], ["O", 0.9029, 0.9547, 0.5904], ["Al", 0.2553, 0.8844, 0.6555], ["Al", 0.8665, 0.1837, 0.6925], ["O", 0.4069, 0.1519, 0.8597], ["O", 0.2368, 0.4512, 0.729], ["Ti", 0.1957, 0.7747, 0.8493], ["Ti", 0.9626, 0.5506, 0.837], ["O", 0.0138, 0.4071, 0.8522], ["O", 0.9887, 0.1082, 0.7123], ["Ti", 0.2431, 0.4608, 0.6267], ["O", 0.1082, 0.3582, 0.6268], ["O", 0.9644, 0.5055, 0.9296], ["Al", 0.0459, 0.6421, 0.6712], ["O", 0.7384, 0.7309, 0.5434], ["Al", 0.9974, 0.8364, 0.6105], ["O", 0.3713, 0.5491, 0.7912], ["O", 0.7056, 0.9407, 0.5526], ["O", 0.6251, 0.1339, 0.4702], ["Al", 0.0848, 0.6024, 0.9261], ["Ti", 0.8346, 0.4279, 0.9186], ["O", 0.8293, 0.6683, 0.8115], ["O", 0.8234, 0.2528, 0.9091], ["Al", 0.0572, 0.2102, 0.6158], ["O", 0.8137, 0.2789, 0.4996], ["O", 0.7403, 0.1383, 0.7334], ["Al", 0.3082, 0.1716, 0.6497], ["Al", 0.9589, 0.4068, 0.6352], ["O", 0.7195, 0.4998, 0.9519], ["Ti", 0.4994, 0.9346, 0.643], ["O", 0.5427, 0.6487, 0.583], ["O", 0.4779, 0.8788, 0.5765], ["Al", 0.7474, 0.2774, 0.765], ["Ti", 0.6907, 0.5598, 0.8212], ["O", 0.8601, 0.3648, 0.9873], ["O", 0.1256, 0.1224, 0.4731], ["O", 0.0521, 0.1811, 0.5621], ["Ti", 0.8003, 0.7642, 0.7639], ["O", 0.5119, 0.452, 0.724], ["O", 0.5987, 0.2798, 0.7891], ["O", 0.4306, 0.8026, 0.7924], ["O", 0.4804, 0.5139, 0.5032], ["O", 0.9201, 0.2534, 0.6424], ["O", 0.9574, 0.5084, 0.6792], ["Al", 0.6184, 0.7996, 0.573], ["O", 0.457, 0.9635, 0.4913], ["O", 0.2831, 0.4343, 0.5726], ["Ti", 0.719, 0.9565, 0.8472], ["O", 0.8612, 0.2512, 0.802], ["Ti", 0.5316, 0.8998, 0.7666], ["Ti", 0.4763, 0.409, 0.7829], ["Al", 0.964, 0.1699, 0.9103], ["Al", 0.8439, 0.3988, 0.5322], ["Al", 0.688, 0.1677, 0.921], ["O", 0.1793, 0.9275, 0.7061], ["O", 0.5941, 0.6599, 0.6768], ["O", 0.3752, 0.3823, 0.9748], ["Al", 0.5295, 0.6125, 0.7257], ["O", 0.5531, 0.9511, 0.7056], ["O", 0.1301, 0.6899, 0.7159], ["O", 0.5217, 0.3608, 0.5635], ["O", 0.3569, 0.0138, 0.6508], ["O", 0.561, 0.7376, 0.9495], ["O", 0.6577, 0.1153, 0.8645], ["O", 0.9349, 0.4992, 0.5028], ["Al", 0.7078, 0.0069, 0.7054], ["O", 0.0547, 0.8525, 0.8752], ["O", 0.3152, 0.2648, 0.5045], ["O", 0.3926, 0.1996, 0.5955], ["O", 0.836, 0.8441, 0.4754], ["O", 0.1504, 0.5912, 0.6334], ["O", 0.7245, 0.0467, 0.9537], ["O", 0.9933, 0.9733, 0.5096], ["Al", 0.0143, 0.8942, 0.9316], ["Al", 0.2444, 0.2976, 0.7464], ["O", 0.7434, 0.4558, 0.7762], ["Al", 0.566, 0.5129, 0.5506], ["O", 0.3301, 0.6901, 0.8642], ["O", 0.9419, 0.0172, 0.907], ["O", 0.5225, 0.9161, 0.8784], ["Ti", 0.3852, 0.0038, 0.8853], ["O", 0.3815, 0.6618, 0.7187], ["O", 0.0412, 0.1584, 0.8582], ["Ti", 0.5666, 0.2328, 0.6021], ["O", 0.2992, 0.7772, 0.5036], ["O", 0.6804, 0.8783, 0.7919], ["O", 0.5924, 0.6819, 0.8578], ["O", 0.2423, 0.0021, 0.5421], ["O", 0.8937, 0.8873, 0.979], ["Ti", 0.8728, 0.4887, 0.7358], ["O", 0.4083, 0.5265, 0.6435], ["O", 0.5794, 0.0628, 0.6204], ["O", 0.9489, 0.8138, 0.7557], ["O", 0.5099, 0.0426, 0.79], ["O", 0.2076, 0.5431, 0.952], ["O", 0.0421, 0.2294, 0.9525], ["O", 0.1206, 0.6342, 0.4707], ["O", 0.2695, 0.9192, 0.8598], ["O", 0.3496, 0.8431, 0.9793], ["O", 0.1013, 0.9531, 0.7961], ["O", 0.9396, 0.7551, 0.6556], ["Ti", 0.5332, 0.1647, 0.826], ["O", 0.5694, 0.2447, 0.943], ["Ti", 0.7558, 0.7323, 0.6673], ["Ti", 0.013, 0.9919, 0.8451], ["O", 0.6596, 0.8372, 0.6294], ["O", 0.8026, 0.64, 0.7204], ["O", 0.6338, 0.6617, 0.4644], ["Al", 0.5998, 0.7897, 0.8999], ["Al", 0.3672, 0.3141, 0.5545], ["Ti", 0.7505, 0.0436, 0.6011], ["Ti", 0.8505, 0.8662, 0.536], ["Ti", 0.4507, 0.6627, 0.8269], ["Al", 0.1084, 0.0727, 0.5307], ["O", 0.7224, 0.1904, 0.5815], ["O", 0.1128, 0.2707, 0.7737], ["O", 0.1458, 0.8565, 0.6189], ["O", 0.036, 0.7376, 0.9512], ["Ti", 0.8375, 0.6122, 0.5695], ["O", 0.3488, 0.0426, 0.9402], ["O", 0.9504, 0.7437, 0.5642], ["Ti", 0.2557, 0.6016, 0.7458], ["Ti", 0.1065, 0.8388, 0.7531], ["O", 0.8357, 0.3332, 0.7181]]}, "structure_after_r2scan": {"lattice_angstrom": [[11.229, 0.0, 0.0], [0.0, 11.229, 0.0], [0.0, 0.0, 30.885]], "sites_fractional": [["Ge", 0.0071, 0.0049, 0.4527], ["Ge", 0.2344, 0.2306, 0.4575], ["Ge", 0.0079, 0.528, 0.4583], ["Ge", 0.2288, 0.7282, 0.4554], ["Ge", 0.5211, 0.0292, 0.4495], ["Ge", 0.7313, 0.2344, 0.4546], ["Ge", 0.5272, 0.5378, 0.4529], ["Ge", 0.7354, 0.7464, 0.4426], ["Ge", 0.3695, 0.1287, 0.4075], ["Ge", 0.3704, 0.6232, 0.4089], ["Ge", 0.8681, 0.1226, 0.4091], ["Ge", 0.8762, 0.6221, 0.4056], ["Si", 0.1222, 0.3792, 0.4157], ["Si", 0.1294, 0.8742, 0.4099], ["Si", 0.6298, 0.3838, 0.4112], ["Si", 0.6221, 0.8858, 0.4041], ["Si", 0.2491, 0.998, 0.3638], ["Si", 0.2462, 0.4948, 0.3656], ["Si", 0.7508, 0.0004, 0.3618], ["Si", 0.7501, 0.497, 0.3631], ["Ge", 0.0023, 0.2534, 0.3665], ["Ge", 0.0033, 0.7538, 0.3634], ["Ge", 0.5026, 0.2581, 0.3649], ["Ge", 0.4962, 0.7526, 0.3634], ["Ge", 0.1264, 0.1236, 0.3181], ["Ge", 0.3736, 0.3764, 0.3181], ["Ge", 0.1264, 0.6236, 0.3181], ["Ge", 0.3736, 0.8764, 0.3181], ["Ge", 0.6264, 0.1236, 0.3181], ["Ge", 0.8736, 0.3764, 0.3181], ["Ge", 0.6264, 0.6236, 0.3181], ["Ge", 0.8736, 0.8764, 0.3181], ["Ge", 0.0014, 0.9986, 0.2717], ["Ge", 0.2486, 0.2514, 0.2717], ["Ge", 0.0014, 0.4986, 0.2717], ["Ge", 0.2486, 0.7514, 0.2717], ["Ge", 0.5014, 0.9986, 0.2717], ["Ge", 0.7486, 0.2514, 0.2717], ["Ge", 0.5014, 0.4986, 0.2717], ["Ge", 0.7486, 0.7514, 0.2717], ["Ge", 0.3736, 0.1236, 0.2262], ["Ge", 0.3736, 0.6236, 0.2262], ["Ge", 0.8736, 0.1236, 0.2262], ["Ge", 0.8736, 0.6236, 0.2262], ["Si", 0.1264, 0.3764, 0.2262], ["Si", 0.1264, 0.8764, 0.2262], ["Si", 0.6264, 0.3764, 0.2262], ["Si", 0.6264, 0.8764, 0.2262], ["Si", 0.2486, 0.9986, 0.1818], ["Si", 0.2486, 0.4986, 0.1818], ["Si", 0.7486, 0.9986, 0.1818], ["Si", 0.7486, 0.4986, 0.1818], ["Ge", 0.0014, 0.2514, 0.1818], ["Ge", 0.0014, 0.7514, 0.1818], ["Ge", 0.5014, 0.2514, 0.1818], ["Ge", 0.5014, 0.7514, 0.1818], ["Ge", 0.1264, 0.1236, 0.1363], ["Ge", 0.3736, 0.3764, 0.1363], ["Ge", 0.1264, 0.6236, 0.1363], ["Ge", 0.3736, 0.8764, 0.1363], ["Ge", 0.6264, 0.1236, 0.1363], ["Ge", 0.8736, 0.3764, 0.1363], ["Ge", 0.6264, 0.6236, 0.1363], ["Ge", 0.8736, 0.8764, 0.1363], ["Ge", 0.0079, 0.9938, 0.0913], ["Ge", 0.252, 0.2462, 0.0873], ["Ge", 0.0039, 0.5, 0.0894], ["Ge", 0.2519, 0.7462, 0.0895], ["Ge", 0.5008, 0.0043, 0.0864], ["Ge", 0.749, 0.2464, 0.0902], ["Ge", 0.498, 0.5018, 0.0903], ["Ge", 0.7471, 0.7498, 0.0898], ["Ge", 0.3651, 0.1164, 0.0348], ["Ge", 0.3727, 0.6178, 0.0408], ["Ge", 0.8799, 0.1174, 0.0466], ["Ge", 0.8669, 0.6172, 0.0437], ["Si", 0.136, 0.3833, 0.0437], ["Si", 0.1457, 0.8863, 0.0461], ["Si", 0.6171, 0.371, 0.0481], ["Si", 0.6334, 0.8786, 0.0429], ["Si", 0.2791, 0.9721, 0.9809], ["Si", 0.2695, 0.4785, 0.9928], ["Si", 0.7854, 0.976, 0.0005], ["Si", 0.7602, 0.4629, 0.0063], ["Ge", 0.9916, 0.2671, 0.0059], ["Ge", 0.9952, 0.7678, 0.0109], ["Ge", 0.4834, 0.2746, 0.996], ["Ge", 0.4872, 0.7676, 0.0005], ["O", 0.7754, 0.5012, 0.8699], ["O", 0.3823, 0.784, 0.6514], ["Al", 0.1213, 0.0707, 0.7011], ["O", 0.1514, 0.9649, 0.9568], ["Al", 0.4469, 0.3889, 0.673], ["O", 0.5643, 0.3017, 0.6532], ["O", 0.7129, 0.4899, 0.5442], ["O", 0.8433, 0.9766, 0.8288], ["O", 0.749, 0.8428, 0.7118], ["O", 0.7676, 0.6142, 0.624], ["O", 0.0476, 0.6202, 0.8694], ["O", 0.1453, 0.1098, 0.6445], ["Al", 0.466, 0.6527, 0.638], ["O", 0.723, 0.831, 0.8834], ["O", 0.3132, 0.3168, 0.6625], ["O", 0.7802, 0.047, 0.6593], ["O", 0.5555, 0.402, 0.8367], ["O", 0.8942, 0.4406, 0.5863], ["Ti", 0.3537, 0.9023, 0.5336], ["O", 0.1886, 0.7333, 0.7911], ["Ti", 0.9725, 0.2832, 0.8159], ["O", 0.9613, 0.477, 0.7833], ["O", 0.5633, 0.6094, 0.7805], ["O", 0.2416, 0.162, 0.7154], ["O", 0.34, 0.2948, 0.7852], ["O", 0.8962, 0.948, 0.5918], ["Al", 0.2481, 0.8721, 0.6582], ["Al", 0.8579, 0.1678, 0.6927], ["O", 0.4309, 0.176, 0.863], ["O", 0.211, 0.4414, 0.7333], ["Ti", 0.1965, 0.8301, 0.8443], ["Ti", 0.9331, 0.5413, 0.8414], ["O", 0.9692, 0.3925, 0.8616], ["O", 0.9772, 0.0899, 0.7136], ["Ti", 0.2299, 0.4516, 0.6285], ["O", 0.0958, 0.3481, 0.6293], ["O", 0.9523, 0.5111, 0.937], ["Al", 0.0298, 0.6306, 0.6737], ["O", 0.7301, 0.7229, 0.5476], ["Al", 0.9861, 0.8279, 0.6132], ["O", 0.3503, 0.5393, 0.8004], ["O", 0.6954, 0.9317, 0.5564], ["O", 0.6179, 0.1355, 0.4734], ["Al", 0.0749, 0.6026, 0.9273], ["Ti", 0.8302, 0.4248, 0.9228], ["O", 0.8038, 0.6433, 0.8107], ["O", 0.8196, 0.2499, 0.9162], ["Al", 0.0466, 0.2007, 0.6163], ["O", 0.8094, 0.2727, 0.5014], ["O", 0.7345, 0.1214, 0.7323], ["Al", 0.2964, 0.1619, 0.6502], ["Al", 0.9464, 0.3958, 0.6375], ["O", 0.7141, 0.4912, 0.9568], ["Ti", 0.489, 0.9263, 0.6413], ["O", 0.5325, 0.6394, 0.5852], ["O", 0.4675, 0.8716, 0.5797], ["Al", 0.7253, 0.2623, 0.761], ["Ti", 0.662, 0.5291, 0.8248], ["O", 0.8596, 0.3604, 0.9928], ["O", 0.1195, 0.1185, 0.4746], ["O", 0.0418, 0.1749, 0.5628], ["Ti", 0.7908, 0.7524, 0.7663], ["O", 0.4857, 0.4368, 0.7257], ["O", 0.5732, 0.2548, 0.7785], ["O", 0.4258, 0.8161, 0.7888], ["O", 0.4727, 0.5048, 0.5042], ["O", 0.9103, 0.2409, 0.6439], ["O", 0.9429, 0.4965, 0.682], ["Al", 0.6079, 0.7904, 0.5751], ["O", 0.4529, 0.9701, 0.4962], ["O", 0.2704, 0.4256, 0.5747], ["Ti", 0.689, 0.949, 0.8487], ["O", 0.8231, 0.2404, 0.8051], ["Ti", 0.53, 0.921, 0.7699], ["Ti", 0.4555, 0.3937, 0.785], ["Al", 0.96, 0.1729, 0.912], ["Al", 0.8379, 0.3938, 0.533], ["Al", 0.6896, 0.1637, 0.9296], ["O", 0.1711, 0.916, 0.7087], ["O", 0.5786, 0.6445, 0.6811], ["O", 0.3726, 0.3844, 0.9783], ["Al", 0.5067, 0.5948, 0.728], ["O", 0.5454, 0.9533, 0.7092], ["O", 0.1062, 0.6756, 0.721], ["O", 0.5095, 0.3565, 0.5668], ["O", 0.3466, 0.0043, 0.6534], ["O", 0.5543, 0.7274, 0.9514], ["O", 0.6649, 0.1121, 0.8748], ["O", 0.9275, 0.501, 0.5065], ["Al", 0.7015, 0.9919, 0.7039], ["O", 0.0653, 0.8594, 0.879], ["O", 0.3053, 0.2539, 0.5069], ["O", 0.3819, 0.1922, 0.5975], ["O", 0.8242, 0.8316, 0.4796], ["O", 0.1381, 0.5815, 0.6375], ["O", 0.7261, 0.0395, 0.9594], ["O", 0.984, 0.9682, 0.5097], ["Al", 0.0249, 0.8979, 0.9359], ["Al", 0.2168, 0.2869, 0.7491], ["O", 0.7222, 0.4382, 0.7755], ["Al", 0.5573, 0.506, 0.5511], ["O", 0.3137, 0.7254, 0.8625], ["O", 0.9448, 0.0162, 0.91], ["O", 0.517, 0.9053, 0.8803], ["Ti", 0.4016, 0.0231, 0.8859], ["O", 0.36, 0.6484, 0.7243], ["O", 0.0141, 0.1597, 0.8567], ["Ti", 0.5563, 0.2264, 0.6033], ["O", 0.2979, 0.7755, 0.5042], ["O", 0.6674, 0.8535, 0.7923], ["O", 0.5561, 0.6545, 0.8598], ["O", 0.2305, 0.9948, 0.5451], ["O", 0.9002, 0.8893, 0.9837], ["Ti", 0.8544, 0.4727, 0.7387], ["O", 0.3952, 0.5172, 0.6462], ["O", 0.5719, 0.0554, 0.622], ["O", 0.9382, 0.8039, 0.7637], ["O", 0.5531, 0.0395, 0.8087], ["O", 0.1991, 0.5414, 0.9533], ["O", 0.0419, 0.2302, 0.9537], ["O", 0.1127, 0.6366, 0.4756], ["O", 0.2802, 0.9638, 0.8549], ["O", 0.3558, 0.8491, 0.9849], ["O", 0.0964, 0.9355, 0.8029], ["O", 0.9269, 0.7454, 0.6583], ["Ti", 0.5644, 0.1965, 0.8358], ["O", 0.5695, 0.2415, 0.9494], ["Ti", 0.7409, 0.7159, 0.6699], ["Ti", 0.9903, 0.994, 0.848], ["O", 0.6399, 0.8217, 0.6331], ["O", 0.7865, 0.6273, 0.7233], ["O", 0.6261, 0.6564, 0.4684], ["Al", 0.5827, 0.7694, 0.8999], ["Al", 0.3567, 0.3074, 0.5557], ["Ti", 0.7451, 0.0402, 0.6003], ["Ti", 0.8433, 0.8568, 0.5373], ["Ti", 0.4244, 0.6754, 0.8238], ["Al", 0.0992, 0.0675, 0.5308], ["O", 0.712, 0.1888, 0.5833], ["O", 0.0851, 0.261, 0.777], ["O", 0.1337, 0.8458, 0.6237], ["O", 0.0405, 0.7413, 0.9535], ["Ti", 0.8294, 0.6034, 0.5712], ["O", 0.3588, 0.0394, 0.9404], ["O", 0.9418, 0.735, 0.5671], ["Ti", 0.2357, 0.5894, 0.7513], ["Ti", 0.0962, 0.8258, 0.7545], ["O", 0.824, 0.3184, 0.7184]]}, "definitions": "The barrier for holes is the channel's valence edge less the insulator's, and that for electrons is the insulator's conduction edge less the channel's. By our own rule, the glass's valence edge passes over one filled level for every 20 anions, which in oxides usually puts it 0.2 to 0.7 eV under the highest, and with nitrogen can put it further. Its conduction edge passes over up to as many empty levels that are spread over fewer than ten atoms.", "run_times": ["r²SCAN and HSE06 on the channel's crystal in our DFT code (8 atoms): 227 s on 16 vCPUs (AMD EPYC).", "melt, quench and vibrations of the glass with PET-MAD, 6 runs (110 atoms): 818 to 1,363 s each on 4 vCPUs (Intel Xeon).", "r²SCAN relaxation of the glass in our DFT code, 6 runs (110 atoms): 114 to 442 s each on 16 vCPUs (AMD EPYC, Intel Xeon).", "levels of the glass in our DFT code, once with HSE06 and twice with dielectric-dependent PBE0, 6 runs (110 atoms): 258 to 387 s each on 16 vCPUs (AMD EPYC, Intel Xeon).", "melt and quench of the insulator on the channel with PET-MAD, 10 runs (236 atoms): 584 to 3,032 s each on 16 vCPUs (AMD EPYC, Intel Xeon).", "r²SCAN relaxation of the stack in our DFT code, 10 runs (236 atoms): 158 to 423 s each on 16 vCPUs (AMD EPYC, Intel Xeon)."]}